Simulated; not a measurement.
{"fragment": "SiI3", "formula": "SiI3", "face": "tetragonal WSi₂(112)", "about": "Part of a network of reactions for the thermal atomic layer deposition of WSi2 on itself. The slab was cut from the crystal at rev-vdW-DF2's lattice (a = 3.226, c = 7.858 Å), and is 8.4 Å thick, with its lowest 57% of atoms held and Si outermost. In rev-vdW-DF2 it had the lowest surface energy of 19 endings of 9 low-index faces that aren't polar, each in its smallest cell, at chemical potentials midway between those of the film's equilibria with its two neighbouring solids. In rev-vdW-DF2's tests of this slab with Cl, CO and an adatom, a finer k-mesh than the energies' moved an energy of adsorption by up to 0.005 eV (0.3%), a wider cell (where the site was the same) by 0.04 eV (2.4%), and more held layers by 0.09 eV (5.5%), where the percentages are of those energies' mean size. Its outer atoms shift off their symmetric places, in patterns that lie within 0.02 eV a cell of one another. The film is taken to be this form of the crystal, though it may grow in another, or be amorphous.", "method": "Plane-wave PAW DFT. rev-vdW-DF2 made the structures and vibrations, from starts that learned potentials proposed, and r²SCAN+rVV10, optB88-vdW and RPBE are single points on those structures. optB88-vdW is close kin to rev-vdW-DF2, so their agreement shows little, and RPBE has no dispersion, so it binds large fragments too weakly. A star marks what is adsorbed. Each fragment is alone in its cell on a clean face, where a film that grows is crowded and rough. Energies are electronic, with no zero-point energy unless they say so. The slab is W24Si60, with its lowest 48 atoms held, in a cell of 1.24 nm² by 25 Å, with a dipole correction. Its k-mesh is 2×2 shifted for structures and 3×3 for energies, which are extrapolated from a Gaussian smearing of 0.2 eV. Each energy had a search for lower electronic states. rev-vdW-DF2's also tested for a magnet, and the other methods have spin only where it found one. Free molecules and solids were relaxed in rev-vdW-DF2 too, in cells and meshes of their own, and each method has one cutoff for them and the slab. Atoms count as bonded within 1.22 times the sum of their covalent radii plus 0.1 Å, and hollows of different stacking aren't told apart. Wavenumbers are with the slab held still, so by the reduced mass the stretch of a bond to one of its atoms is too low, by up to about half where that atom is much the lighter.", "search": "The learned potential PET-MAD relaxed 112 starts, which were made by docking it at random sites. It then tried 64 changes to the lowest. Another learned potential relaxed 144 more starts. DFT relaxed 5 of the proposed structures.", "known_errors": ["Against 9 binding energies of H, O and small molecules on Ru, Rh and Ir, derived from measurements, the mean absolute error was 0.33 eV (29% of the mean size) in rev-vdW-DF2, 0.49 (43%) in r²SCAN+rVV10, 0.33 (29%) in optB88-vdW and 0.29 (25%) in RPBE. In rev-vdW-DF2, all of them were too strong. RPBE's error is mostly that of NH₃ and two alkanes, which it binds too weakly or not at all. In rev-vdW-DF2, 7 differences between them of over 0.2 eV (0.61 on average) were 25% off, and 100% had the right sign. So rev-vdW-DF2 missed our pass mark (0.2 eV and 25%, with differences under 50% off and 85% right in sign). Trends between faces are barely tested. No measured case had a halogen, a precursor or a large ligand, or was on Mo or a compound.", "A random 75 early fragments were searched again, about three times as hard and from another seed. In rev-vdW-DF2 that found a state over 0.1 eV lower (3% of a mean formation energy) in 6 of them, by at most 0.8 eV. The larger ones among them had had about 50 to 65 starts on PET-MAD, where later ones have 112."], "first_starts_that_became_something_else_on_PET-MAD": {"SiI2* + I*": 38, "3 I* + Si*": 5, "SiI* + 2 I*": 4}, "formation_energy_eV": {"reaction": "3 HI(g) + SiH4(g) → SiI3* + 3.5 H2(g)", "rev-vdW-DF2": -3.61, "r²SCAN+rVV10": -3.76, "optB88-vdW": -3.76, "RPBE": -2.43, "range": "1.33 eV, 39% of their mean size (0.15 eV without RPBE)", "signs": "agree"}, "in_rev-vdW-DF2": {"bonded": "Si to 1 Si", "bonds_to_the_slab_Å": {"Si2–Si(s)": [2.35]}, "own_bonds_Å": {"I1–Si2": 2.49, "Si2–I3": 2.48, "Si2–I4": 2.49}, "bader_charge_e": -0.26, "bader_charges_e": {"I1": -0.43, "Si2": 1.05, "I3": -0.44, "I4": -0.44}, "work_function_eV": {"clean": 4.63, "with_it": 4.88}, "largest_move_of_a_slab_atom_Å": 0.07, "wavenumbers_cm-1": "5 14 16 43 44 49 73 76 127 350 353 372", "structure_Å": "I1 0.00 0.00 3.15; Si2 1.15 -2.08 2.39; I3 0.13 -4.07 3.45; I4 3.54 -1.98 3.07; Si(s) 1.09 -2.12 0.04"}, "run_times": ["a search for a fragment's poses with the learned potential PET-MAD (88 atoms): 477 s on 16 vCPUs (Intel Xeon).", "relaxations with a learned potential, and not DFT (88 atoms): 13 s on one shared H100.", "rev-vdW-DF2 relaxation of a slab, 6 runs (84 to 88 atoms): 26 to 379 s each on 16 vCPUs (AMD EPYC, Intel Xeon).", "rev-vdW-DF2 single point on a slab, with a search for lower electronic states, 3 runs (84 to 88 atoms): 16 to 457 s each on 16 vCPUs (AMD EPYC, Intel Xeon).", "r²SCAN+rVV10 single point on a slab, with a search for lower electronic states, 2 runs (84 to 88 atoms): 82 to 151 s each on 16 vCPUs (AMD EPYC, Intel Xeon).", "optB88-vdW single point on a slab, with a search for lower electronic states, 2 runs (84 to 88 atoms): 29 to 45 s each on 16 vCPUs (AMD EPYC).", "RPBE single point on a slab, with a search for lower electronic states, 2 runs (84 to 88 atoms): 19 to 35 s each on 16 vCPUs (AMD EPYC).", "rev-vdW-DF2 force constants of an adsorbate by finite differences in the DFT code (88 atoms): 481 s on 16 vCPUs (Intel Xeon)."]}